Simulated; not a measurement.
{"formula": "Mg5CuAg4", "space_group": "P4/mmm", "property": "optical response and colour of a metal", "method": {"name": "r²SCAN", "program": "dft", "known_error": "In our tests on 21 metals, its reflectance near 633 nm missed the measured one by 4 percentage points in the median, but by 19 to 28 in copper, TiN and AuAl₂, and in an earlier test by 38 in VN."}, "notes": ["The spectrum is that of independent particles, without local fields or spin–orbit coupling. The free electrons' damping isn't calculated, but taken as 0.1 eV. The transitions between bands are smeared by 0.1 eV, and their lifetimes, which would smooth peaks and dips, are left out.", "A reflectance is a flat surface's at normal incidence, and the colour is that of its mirror reflection in daylight. They and ε are means over polarisations. The film is free-standing and has that mean ε, and the sunlight is AM1.5G. The sphere is far smaller than the wavelength, and a value for a range is a mean over photon energy. The dip is the lowest clear local minimum from 390 to 750 nm, and its place is only rough.", "r²SCAN puts the filled d bands of Ag too high, so any transitions from them begin too low, in a true metal by some tenths of an eV.", "The lowest plasmon is taken as the first energy at which ε₁ rises through zero with an ε₂ under 2, or under 5 if that zero is sharp. The strongest peak of energy loss can lie far higher. Over 8 eV ε₁ often grazes zero, so the plasmon can be many eV wide, and another zero could have counted. Its energy hasn't been tested against measurement."], "structure": {"cell": {"a": 3.266, "c": 16.361}, "sites": [["Mg", "1a", 0, 0, 0], ["Mg", "2g", 0, 0, 0.2047], ["Mg", "2g", 0, 0, 0.409], ["Cu", "1d", 0.5, 0.5, 0.5], ["Ag", "2h", 0.5, 0.5, 0.1026], ["Ag", "2h", 0.5, 0.5, 0.3074]], "relaxed_in": "r²SCAN", "starting_structure": "a calculated one from the Alexandria database"}, "values": {"unscreened_plasma_energy_of_free_electrons_eV": 8.35, "least_unscreened_plasma_energy_over_polarisations_eV": 8.17, "polarisation_of_plasmon_and_onset": "none, as they are those of the mean ε", "lowest_plasmon_eV": 8.55, "interband_onset_eV": null, "reflectance_percent": {"450 nm": 82, "550 nm": 79, "633 nm": 68, "650 nm": 67}, "permittivity_at_633_nm": {"ε1": -13, "ε2": 21}, "dip_in_reflectance": {"wavelength_nm": 660, "reflectance_percent": 67}, "interband_ε2": {"0.5 eV": 18, "0.75 eV": 22, "1 eV": 8.5, "1.25 eV": 8.2, "1.5 eV": 10, "2 eV": 20, "3 eV": 3.9, "5 eV": 2.4}, "plasmonic_quality_−ε1/ε2_at_633_nm": 0.62, "colour_CIELAB": {"L*": 90, "a*": -5, "b*": -4, "C*": 6}, "sunlight_absorbed_by_an_opaque_piece_percent": 18, "daylight_through_a_10_nm_film_percent": 20, "width_of_hyperbolic_range_eV": 0.0, "absorption_of_a_small_sphere_in_water_um2_per_um3": {"400 to 700 nm": 11, "700 to 1350 nm": 3.1}, "mean_interband_ε2_from_800_to_2500_nm": 13}, "ground_state": {"method": "r²SCAN", "program": "dft", "energy_above_hull_meV_per_atom": 14, "magnetic_order": "none"}, "notes_on_the_results": {"notes": ["The free electrons' plasma energy is 8.35 eV (8.4 across c and 8.2 along c). With the transitions between bands, the lowest plasmon lies at 8.55 eV, where the mean ε₁ rises through zero and ε₂, with the free electrons' part, is 1.2.", "Up to 8 eV, the mean ε₂ of the transitions between bands has local peaks of 21 at 2.0 eV and 3.8 at 4.2 eV. It is already over 1 at 0.3 eV, the lowest energy that is looked at, so no onset is given. A clear window, in which it stays under 1 just above the plasmon, is looked for only where the plasmon lies under 5 eV.", "At 633 nm, depending on the polarisation, it reflects 70% across c and 65% along c, a contrast of 5 points.", "Between 0.5 and 5 eV, a small sphere of it in water absorbs with its most prominent peak at 1.84 eV, where its cross-section for each volume is 9.1 μm² per μm³ and ε is −11 + 16i for the polarisation that absorbs most. By 5 eV that cross-section has risen further, to 193. The sphere's plasmon needs ε₁ near −3.5 and a small ε₂."]}, "run_times": {"this_property": ["r²SCAN single point with independent-particle optics (10 atoms, 507 k-points, 127 bands, k·p interpolation between the k-points): 1.9 min on 4 vCPUs (AMD EPYC)."]}}